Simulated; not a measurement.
{"formula": "ScHf2NiCu2Al3", "space_group": "Amm2", "property": "orbital make-up of the electronic states", "method": {"name": "r²SCAN, with Löwdin's projections of the states", "program": "our DFT code", "known_error": "In our tests on 61 crystals, our DFT code and VASP agreed within 0.05 eV on a centre and 1 point on a share nine times in ten, but another choice of orbitals often changes a share by 10 to 60% of itself, and typically moves a centre by 0.1 eV, or by 0.3 for an early metal's d and 0.7 for a metal's p."}, "notes": ["Our DFT code projects the states on free atoms' orbitals, made orthogonal by Löwdin's method, and our own script averages over energy, so counts and shares are approximate.", "A shell's centre is the mean energy of the middle 80% of its filled states, over all its element's atoms, and its marks are the means around their 10% and 90% points. Its count includes its share of the bonds, so a formally empty shell has one too.", "Energies are from the Fermi level, and states are counted down to −12 eV, or −17 for Sc 3d, Hf 5d and Al 3p. A shell may have gaps between its marks, so its centre is a mean and needn't be a level. Weight in a distant band can pull a mark far out, and the centre too.", "Densities of states are of both spins, and are converged to about 5%, except beside narrow peaks and in dips. Those at the Fermi level are averaged over about 0.1 eV, so beside a steep edge they take in its tail.", "The rest of the states lies in shells that aren't named, such as most elements' outer s, or in no orbital, as between the atoms. Most metals' empty p shells aren't projected on, so their neighbours' counts and shares take in part of that weight.", "The d shell of Sc is wide enough to take in part of the neighbours' states, so its weight in the filled states and at the Fermi level can be too high.", "These states are calculated without spin–orbit coupling, which would split Hf 5d."], "structure": {"cell": {"a": 3.968, "b": 11.183, "c": 6.477}, "sites": [["Sc", "2a", 0, 0, 0], ["Hf", "4d", 0, 0.2056, 0.3815], ["Ni", "2a", 0, 0, 0.5849], ["Cu", "4e", 0.5, 0.1676, 0.0888], ["Al", "2b", 0.5, 0, 0.3463], ["Al", "4e", 0.5, 0.1216, 0.7083]], "relaxed_in": "r²SCAN", "starting_structure": "a calculated one from the Open Quantum Materials Database"}, "values": {"filled_shells": {"Sc 3d": {"electrons_per_atom": 1.8, "centre_eV": -1.8, "lower_mark_eV": -4.8, "upper_mark_eV": -0.2}, "Hf 5d": {"electrons_per_atom": 3.1, "centre_eV": -2.09, "lower_mark_eV": -5.1, "upper_mark_eV": -0.3}, "Ni 3d": {"electrons_per_atom": 8.9, "centre_eV": -2.34, "lower_mark_eV": -3.3, "upper_mark_eV": -1.2}, "Cu 3d": {"electrons_per_atom": 9.6, "centre_eV": -3.62, "lower_mark_eV": -4.2, "upper_mark_eV": -2.8}, "Al 3p": {"electrons_per_atom": 2.6, "centre_eV": -3.05, "lower_mark_eV": -6.5, "upper_mark_eV": -0.5}}, "states_at_the_fermi_level_per_eV_per_atom": 0.51, "mean_states_per_eV_per_atom_in_ranges_from_the_fermi_level": {"−1.5 to 0 eV": 0.7, "−0.3 to 0 eV": 0.71, "0 to 0.3 eV": 0.47, "0 to 1.5 eV": 0.46}, "shares_at_the_fermi_level_percent": {"Hf 5d": 38, "Al 3p": 21, "Sc 3d": 17, "Ni 3d": 6, "Cu 3d": 6, "the rest": 11}, "states_at_the_fermi_level_per_eV_per_atom_of_its_element": {"Sc 3d": 0.8, "Hf 5d": 0.87, "Ni 3d": 0.28, "Cu 3d": 0.14, "Al 3p": 0.33}}, "ground_state": {"method": "r²SCAN", "program": "our DFT code", "energy_above_hull_meV_per_atom": 9, "magnetic_order": "none"}, "notes_on_the_results": {"notes": ["Within 1.5 eV of the Fermi level the density of states, per eV and atom and averaged over about 0.1 eV, is highest (0.92) at the upper end of that range. Within 1.5 eV of the Fermi level it is lowest (0.23) at +0.50 eV."]}, "run_times": {"this_property": ["Our DFT code, r²SCAN single point with density of states (9 atoms, 441 k-points, 2,448-point k-mesh for the density of states): 52 s on 16 vCPUs (AMD EPYC)."]}}